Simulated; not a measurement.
{"formula": "Gd3GaO6", "space_group": "Cmc2_1", "property": "surface energy and band edges", "of": {"face": "(0 1 0)", "termination": "2 O, with O at 0.53 Å beneath it as cut"}, "method": {"name": "r²SCAN on a slab, with HSE06 for the band edges that are marked so", "program": "dft", "known_error": "Magnets with a gap are untested, and on ten faces of other crystals ionisation energies were on average 0.8 eV too low in r²SCAN and 0.4 eV off in HSE06, and up to 1.7 and 1.1 too low."}, "notes": ["The slab was started in the crystal's magnetic order, and no other was tried at the face.", "The band edges are the crystal's own, and leave out the face's states in the gap.", "The moments are sizes, for each element's outermost atoms, however deep those lie. Each is within a sphere whose radius is about 0.4 of its atom's shortest bond, so a change in that bond at the face changes the value by that alone.", "The cut isn't flat, but goes round some atoms.", "The cut breaks 20.3 Gd–O (2.30 to 2.47 Å) bonds per nm², for the two new faces together.", "The slab's atoms weren't shaken in DFT, so any distortion that orders the orbitals at the face may have been missed. In our tests with a U on six faces whose ions have a choice of orbitals, shaking lowered two surface energies, by 12 and 23%.", "The slab is bare and stoichiometric. A learned potential (PET-OMat, with Tb for Gd) chose its cut and starting positions, from which r²SCAN relaxed it, with its middle held. A reconstruction may have been missed.", "The remaining notes are on the crystal's structure and ground state.", "The gap in r²SCAN is typically 20 to 30% too narrow, by our tests.", "r²SCAN can choose the wrong magnetic order, or give one to a crystal that really has none."], "caution": "The crystal's structure or ground state is in some doubt; see the notes after the results.", "structure": {"cell": {"a": 8.984, "b": 11.264, "c": 5.477}, "sites": [["Gd", "4a", 0, 0.1032, 0], ["Gd", "8b", 0.193, 0.3944, 0.0452], ["Ga", "4a", 0, 0.3074, 0.5777], ["O", "4a", 0, 0.2846, 0.2456], ["O", "4a", 0, 0.4594, 0.7142], ["O", "8b", 0.1563, 0.2375, 0.7508], ["O", "8b", 0.16, 0.0152, 0.2741]], "relaxed_in": "r²SCAN", "starting_structure": "a measured one from the Crystallography Open Database", "slab": {"atoms": 60, "thickness_A": 16.9, "surface_cell": {"a": 5.48, "b": 8.98, "gamma": 90.0}}}, "values": {"surface_energy_J_per_m2": 1.75, "ionisation_energy_eV": 6.87, "electron_affinity_eV": 2.72, "ionisation_energy_hse06_eV": 7.64, "electron_affinity_hse06_eV": 2.36, "gap_at_face_eV": 2.94, "filled_surface_states_above_valence_top_eV": 0.58, "empty_surface_states_below_conduction_bottom_eV": 0.62, "tensile_surface_stress_averaged_over_directions_N_per_m": 1.2, "outer_atoms_move_out_from_slab_middle_A": {"O": -0.45}, "moment_within_spheres_of_topmost_atoms_μB": {"Gd": 6.81}, "their_moment_within_spheres_in_the_crystal_μB": {"Gd": 6.85}}, "ground_state": {"method": "r²SCAN", "program": "dft", "energy_above_hull_meV_per_atom": 0, "magnetic_order": "antiferromagnetic", "kind_of_order_is_decided_in_this_method": false}, "notes_on_the_results": {"notes": ["Another cut of this face gives 1.68 J/m².", "The remaining notes are on the crystal's structure and ground state.", "The magnetic order is undecided, since the lowest states are too close to rank with confidence."]}, "run_times": {"this_property": ["The learned potential PET-OMat, first guess at the structure, which DFT may not use (20 atoms): 13 s on 4 vCPUs (AMD EPYC).", "The learned potential PET-OMat, screening and relaxations of candidate slabs, 5 runs: from 56 s (at most 96 atoms, 1 face) to 5.7 min (at most 96 atoms, 12 faces) on 16 vCPUs, summing to 13 min.", "r²SCAN relaxation in a fixed cell, 6 runs (spin-polarised, cell with vacuum): from 3.5 min (40 atoms, 6 k-points, 7 steps) to 2.2 h (120 atoms, 4 k-points, 7 steps) on 16 vCPUs (AMD EPYC), summing to 3.3 h.", "r²SCAN single point, 18 runs (spin-polarised): from 34 s (20 atoms, 60 k-points) to 84 min (120 atoms, 6 k-points, cell with vacuum) on 16 vCPUs, summing to 3.4 h.", "r²SCAN single point (120 atoms, 40 k-points, spin-polarised, cell with vacuum): 5.5 h on 32 vCPUs (Intel Xeon).", "r²SCAN single point with band energies, 3 runs (spin-polarised, cell with vacuum): from 13 min (60 atoms, 12 k-points, bands at 22 k-points) to 84 min (120 atoms, 6 k-points, bands at 17 k-points) on 16 vCPUs (AMD EPYC), summing to 2.1 h.", "r²SCAN single point with band energies (20 atoms, 36 k-points, bands at 1 k-point, spin-polarised): 80 s on 4 vCPUs (AMD EPYC).", "HSE06 single point with band energies (20 atoms, 36 k-points, bands at 2 k-points, spin-polarised): 5.6 min on 16 vCPUs (AMD EPYC).", "HSE06 single point, 2 runs (40 atoms, 6 k-points, spin-polarised, cell with vacuum): 34 to 38 min each on 16 vCPUs.", "HSE06 single point (80 atoms, 4 k-points, spin-polarised, cell with vacuum): 3.1 h on 32 vCPUs (Intel Xeon).", "r²SCAN single point, with its SCF unconverged (120 atoms, 6 k-points, spin-polarised, cell with vacuum): 4.0 h on 16 vCPUs (AMD EPYC).", "r²SCAN single point, out of memory (120 atoms, 6 k-points, spin-polarised, cell with vacuum): 2 s on 32 vCPUs (AMD EPYC).", "Together these used 503 vCPU-hours.", "These runs were for 6 cuts of its faces together."]}}